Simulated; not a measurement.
{"formula": "Bi2Te3", "space_group": "R3m", "property": "one free layer's structure and bands, and the energy to peel it off the crystal", "method": {"name": "r²SCAN+rVV10, with HSE06 for the gap that is marked so", "program": "dft", "known_error": "In our tests its exfoliation energies lay within the wide scatter of measurements for three crystals and 35% under the one measurement for a fourth, the gaps of 11 monolayers were on average a fifth narrower than tunnelling spectra give on a substrate (which itself narrows them), and the ionisation energies of three dichalcogenides were within 0.15 eV of the usual values on a substrate, so that with the narrow gaps their affinities came out 0.4 to 0.6 eV too large, while wide-gap BN's ionisation energy was 1.5 eV too small. Those tests were all without HSE06."}, "notes": ["The layer's other figures leave out spin–orbit coupling.", "The shortest contact between the crystal's layers is Te–Te.", "The layer was relaxed with about 14 Å of vacuum between its images, keeping its symmetry, and wasn't tested for distortions or unstable vibrations. Its cell is converged to about 0.3% by its stress, with any steps made between relaxations in fixed cells.", "The space group and the ground state are the bulk crystal's, as are the sizes of the errors in the later notes, though their warnings about the method hold for the layer too.", "The remaining notes are on the crystal's structure and ground state.", "The ground state's two gaps alone don't show whether spin–orbit coupling has inverted the bands.", "Without spin–orbit coupling, the gap in r²SCAN+rVV10 of a compound of Pb, Bi or Po can be far wider than the real one, as it is in PbTe and Bi₂Te₃.", "With spin–orbit coupling a gap in r²SCAN+rVV10 is usually too narrow, unless the bands are inverted, so it needn't be nearer the real one than the gap without."], "caution": "Some of these results are doubtful; see the notes after them.", "structure": {"free_layer": {"layer_group_in_its_standard_setting": "p-6m2", "cell": {"a": 4.361, "b": 4.361, "gamma": 120.0}, "columns": ["element", "x", "y", "height_Å"], "atoms": [["Bi", 0.6667, 0.3333, -2.094], ["Bi", 0.6667, 0.3333, 2.094], ["Te", 0.0, 0.0, -3.812], ["Te", 0.3333, 0.6667, 0.0], ["Te", 0.0, 0.0, 3.812]], "relaxed_in": "r²SCAN+rVV10"}, "bulk_crystal": {"cell": {"a": 4.371, "c": 32.132}, "sites": [["Bi", "3a", 0, 0, 0], ["Bi", "3a", 0, 0, 0.13], ["Te", "3a", 0, 0, 0.2799], ["Te", "3a", 0, 0, 0.5169], ["Te", "3a", 0, 0, 0.7318]], "relaxed_in": "r²SCAN+rVV10", "starting_structure": "a calculated one from the Alexandria database"}}, "values": {"exfoliation_energy_meV_per_Å2": 18.6, "exfoliation_energy_meV_per_atom": 61, "layer_band_gap_eV": 1.17, "layer_gap_is_direct": false, "layer_least_direct_gap_eV": 1.52, "layer_valence_top_at": "a point 0.5 of the way from Γ to K", "layer_conduction_bottom_at": "Γ", "layer_band_gap_hse06_eV": 1.34, "layer_band_gap_with_spin_orbit_eV": 0.26, "layer_ionisation_energy_eV": 5.56, "layer_electron_affinity_eV": 4.39, "layer_magnetic_order": "none", "layer_thickness_between_outermost_nuclei_Å": 7.62, "layer_strain_when_freed_percent": -0.2, "layer_spacing_in_the_crystal_Å": 10.71, "shortest_contact_between_layers_Å": 3.99}, "ground_state": {"method": "r²SCAN+rVV10", "program": "dft", "energy_above_hull_meV_per_atom": 10, "magnetic_order": "none"}, "notes_on_the_results": {"notes": ["Where the edges lie is less sure than the gap, since other valleys may come close.", "In HSE06, by the DFT code, at the same positions and without spin–orbit coupling, the layer's gap is 1.34 eV, indirect by 0.37 eV. The crystal's gap in HSE06 is 0.72 eV.", "In the DFT code's r²SCAN+rVV10, the layer's gap is 0.26 eV with spin–orbit coupling and 1.17 eV without. The gaps alone don't show whether it has inverted the bands.", "The remaining notes are on the crystal's structure and ground state.", "The crystal lies 10 meV per atom above another structure of this formula, a measured one (COD 9012064) in space group R-3m."]}, "run_times": {"this_property": ["r²SCAN+rVV10 single point, 5 runs (5 atoms): from 4 s (25 k-points, cell with vacuum) to 23 s (196 k-points) on 4 vCPUs (AMD EPYC), summing to 54 s.", "r²SCAN+rVV10 relaxation in a fixed cell, 3 runs (5 atoms, 49 k-points, cell with vacuum): from 8 s (4 steps) to 12 s (5 steps) on 4 vCPUs (AMD EPYC), summing to 31 s.", "r²SCAN+rVV10 single point with band energies, 6 runs (5 atoms, 36 k-points, cell with vacuum): from 11 s (bands at 33 k-points) to 21 s (bands at 47 k-points) on 4 vCPUs (AMD EPYC), summing to 92 s.", "HSE06 single point with band energies, 2 runs (5 atoms): 19 s (100 k-points, bands at 3 k-points) and 34 s (72 k-points, bands at 5 k-points, cell with vacuum) on 16 vCPUs (AMD EPYC).", "r²SCAN+rVV10+SOC single point with band energies, 2 runs (5 atoms, 25 k-points, cell with vacuum): 9 s (bands at 11 k-points) and 12 s (with a search for the band edges over many further k-points) on 16 vCPUs (AMD EPYC).", "Together these used 32 vCPU-minutes."]}}